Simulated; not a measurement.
{"material": "Tl(0001) on HfO₂(110) (polar orthorhombic hafnia structure)", "family": "metal films on oxides and halides", "design": {"metal": "Tl(0001)", "substrate": "o-HfO2(110)"}, "interface": "Tl(0001) on HfO₂(110) (polar orthorhombic hafnia structure)", "metal_structure": "hcp", "model": "A clean film on a clean face, at 0 K. It is strained to a common cell with at least six of its atoms to a layer, and never to a smaller one or a multiple of that, even where the two lattices match, so it usually meets the face at many different sites. The work of adhesion is the work to part them, or twice the metal's surface energy if that is less. The contact angle follows from it by the Young–Dupré equation.", "method": "r²SCAN+rVV10 with PAW at 450 eV, in the DFT code. The learned potential PET-MAD searched for the face's reconstruction and the film's placing, and DFT relaxed the lowest that it found, with the ceramic's lower half held and the film's outer layers rigid. There is no dipole correction. Each material's crystal and surface energy, and an insulator's band edges, were calculated once beforehand, and aren't among this design's timed runs.", "check_against_measurements": {"summary": "The work of adhesion was compared with published wetting, mostly read at second hand (Harding 1970, Ogino 1973, Li 1992, Gladkikh 2015, and others). Nearly all is of liquid drops, whose works were divided by 0.78, the median ratio of the liquids' measured tensions to the calculated surface energies. On 46 pairs, changes were 0.73 J/m² off, against 0.84 for predicting none, but changes of substrate alone were no better than predicting none, and Fe, Co and Ni on silica came out about 1 J/m² too low. So the least change is supported only for a change of metal. A single contact angle, fitted to all pairs, does better, at 0.60. Pairs that reacted in the laboratory were left out, though some are allowed here, such as Ti on MgO. The angle was not scored, and the height and the barrier are unchecked. Three pairs that were found later, on Y₂O₃ and BaTiO₃, were missed by 0.4 to 0.6 J/m², and leave those figures nearly as they are. Only 16 of the listed crystals were compared, so the rest are unchecked, as are films of Sb, Bi and compounds.", "properties": {"work of adhesion": {"bar": "missed, with an error in a change of 0.73 J/m² where at most 0.45 was allowed, and 73% of signs right where 80% were needed", "least_change_taken_as_resolved": "0.8 J/m²"}}, "failed": {"a work of adhesion's change between two substrates": "an error in a change of 0.68 J/m², against a bar of 0.45 and 0.60 for predicting no change"}}, "known_limit": "The work to part is the strained film's, while the metal's surface energy is the unstrained one. The contact angle, the cap on the work of adhesion and any interface energy therefore mix the two, and may be biased where the strain changes the film's area by over 5%, as it does in this cell. The size of that bias wasn't calculated.", "work_of_adhesion_J_per_m2": 0.8, "work_to_part_J_per_m2": 0.8, "work_to_part_before_sides_relax_J_per_m2": 0.9, "work_to_part_by_PET_MAD_J_per_m2": 0.51, "given_back_as_sides_relax_J_per_m2": {"film": 0.03, "ceramic": 0.07}, "contact_angle_degrees": 45, "metal_surface_energy_J_per_m2": 0.47, "ceramic_surface_energy_mean_of_both_faces_J_per_m2": 2.02, "first_layer_above_highest_ceramic_atom_angstrom": 2.51, "first_layer_to_nearest_ceramic_atom": {"Tl–O": {"least_angstrom": 2.44, "mean_angstrom": 3.0, "film_atoms": 11, "film_atoms_near_the_least": 5, "near_means_within_angstrom": 0.35}, "Tl–Hf": {"least_angstrom": 3.22, "mean_angstrom": 3.49, "film_atoms": 11, "film_atoms_near_the_least": 8, "near_means_within_angstrom": 0.35}}, "in_the_top_angstrom_of_a_cell_of_the_bare_face": "4 O and 2 Hf", "area_angstrom2": 109.7, "film_principal_strains": [-0.0032, -0.051], "angle_as_laid_between_film_shortest_in_plane_bond_and_face_shortest_repeat_degrees": 22.3, "k_mesh": [3, 2, 1], "electron_barrier_with_HSE06_edges_eV": 2.49, "ceramic_HSE06_gap_on_its_mesh_eV": 6.14, "barrier_range_over_the_middle_atoms_eV": 0.25, "barrier_definition": "The bulk's HSE06 conduction edge, lined up on the electrostatic potential at the slab's middle atoms, less the slab's r²SCAN+rVV10 Fermi level. The range is the span of those atoms' line-ups. That span is between single sites of a thin, relaxed slab, and isn't the mean's error. In 173 test designs the innermost atoms alone moved the mean by at most about 0.25 eV.", "bulk_HSE06_and_r2SCAN_edges_seconds_on_16_CPUs": 103, "crystals": ["HfO₂ is indexed in Pca21, with a = 5.230 Å, b = 5.018 Å, c = 5.045 Å, as DFT relaxed it. It started from the Materials Project's entry mp-685097, which PET-MAD relaxed first."], "structure_relaxed_by_PET_MAD": {"cell_angstrom": [[-7.248, 5.045, 0.0], [-7.248, -10.09, 0.0], [0.0, 0.0, 31.611]], "elements": ["O", "O", "O", "O", "O", "O", "O", "O", "O", "Hf", "Hf", "Hf", "Hf", "Hf", "Hf", "O", "O", "O", "O", "O", "O", "Hf", "Hf", "Hf", "Hf", "Hf", "Hf", "O", "O", "O", "O", "O", "O", "O", "O", "O", "O", "O", "O", "O", "O", "O", "O", "O", "O", "Hf", "Hf", "Hf", "Hf", "Hf", "Hf", "O", "O", "O", "O", "O", "O", "Hf", "Hf", "Hf", "Hf", "Hf", "Hf", "O", "O", "O", "O", "O", "O", "O", "O", "O", "O", "O", "O", "O", "O", "O", "O", "O", "O", "Hf", "Hf", "Hf", "Hf", "Hf", "Hf", "O", "O", "O", "O", "O", "O", "Hf", "Hf", "Hf", "Hf", "Hf", "Hf", "O", "O", "O", "O", "O", "O", "O", "O", "O", "Tl", "Tl", "Tl", "Tl", "Tl", "Tl", "Tl", "Tl", "Tl", "Tl", "Tl", "Tl", "Tl", "Tl", "Tl", "Tl", "Tl", "Tl", "Tl", "Tl", "Tl", "Tl", "Tl", "Tl", "Tl", "Tl", "Tl", "Tl", "Tl", "Tl", "Tl", "Tl", "Tl", "Tl", "Tl", "Tl", "Tl", "Tl", "Tl", "Tl", "Tl", "Tl", "Tl", "Tl"], "positions_angstrom": [[-9.702, -3.844, 5.5], [-2.454, 1.201, 5.5], [-9.702, 1.201, 5.5], [-6.848, -6.695, 5.515], [-6.848, 3.395, 5.515], [-6.848, -1.65, 5.515], [-9.609, -1.231, 5.672], [-9.609, -6.276, 5.672], [-2.361, -1.231, 5.672], [-11.287, -5.038, 5.947], [-4.039, 0.007, 5.947], [-4.039, -5.038, 5.947], [-7.954, -5.118, 5.973], [-0.706, -0.073, 5.973], [-7.954, -0.073, 5.973], [-13.192, -4.218, 6.04], [-5.944, 0.827, 6.04], [-5.944, -4.218, 6.04], [-11.689, -1.812, 6.796], [-11.689, -6.856, 6.796], [-4.441, -1.812, 6.796], [-9.733, -2.536, 7.228], [-9.733, -7.581, 7.228], [-2.484, -2.536, 7.228], [-6.286, -7.548, 7.247], [-6.286, 2.542, 7.247], [-6.286, -2.503, 7.247], [-8.044, -3.778, 7.596], [-8.044, -8.823, 7.596], [-8.044, 1.267, 7.596], [-10.879, -4.327, 7.706], [-3.631, 0.718, 7.706], [-3.631, -4.327, 7.706], [-8.005, -1.235, 7.702], [-8.005, -6.28, 7.702], [-8.005, 3.81, 7.702], [-13.146, -3.79, 9.059], [-5.897, 1.255, 9.059], [-5.897, -3.79, 9.059], [-10.331, -1.828, 9.101], [-10.331, -6.873, 9.101], [-3.083, -1.828, 9.101], [-5.81, -6.303, 9.154], [-5.81, 3.787, 9.154], [-5.81, -1.258, 9.154], [-7.61, -5.029, 9.394], [-0.362, 0.016, 9.394], [-7.61, 0.016, 9.394], [-11.4, -5.066, 9.566], [-4.152, -0.022, 9.566], [-4.152, -5.066, 9.566], [-9.432, -4.352, 9.977], [-2.184, 0.693, 9.977], [-9.432, 0.693, 9.977], [-7.924, -1.812, 10.451], [-7.922, -6.856, 10.45], [-7.926, 3.232, 10.447], [-5.971, -7.585, 10.826], [-5.971, 2.504, 10.824], [-5.972, -2.538, 10.827], [-9.751, -2.52, 10.984], [-9.75, -7.563, 10.979], [-2.506, -2.518, 10.981], [-11.559, -3.791, 11.249], [-4.318, 1.252, 11.25], [-4.315, -3.793, 11.251], [-7.041, -9.375, 11.296], [-7.045, 0.711, 11.302], [-7.04, -4.333, 11.304], [-11.466, -1.274, 11.333], [-11.464, -6.32, 11.33], [-4.227, -1.275, 11.329], [-9.379, -3.771, 12.702], [-2.141, 1.268, 12.684], [-9.389, 1.278, 12.703], [-6.47, -6.843, 12.722], [-6.482, 3.246, 12.706], [-6.49, -1.798, 12.723], [-9.33, -1.269, 12.803], [-9.316, -6.313, 12.795], [-2.09, -1.263, 12.786], [-11.082, -5.047, 13.078], [-3.854, 0.004, 13.08], [-3.839, -5.044, 13.079], [-7.62, -5.068, 13.14], [-0.387, -0.03, 13.128], [-7.639, -0.024, 13.135], [-12.906, -4.358, 13.634], [-5.673, 0.699, 13.653], [-5.656, -4.346, 13.659], [-11.41, -1.726, 14.345], [-11.42, -6.78, 14.318], [-4.177, -1.732, 14.323], [-9.432, -2.601, 14.447], [-9.421, -7.652, 14.418], [-2.195, -2.564, 14.436], [-6.067, -7.605, 14.508], [-6.094, 2.52, 14.51], [-6.087, -2.53, 14.52], [-7.765, -3.778, 14.732], [-7.764, -8.817, 14.696], [-7.782, 1.274, 14.728], [-10.486, -4.266, 14.901], [-3.237, 0.794, 14.886], [-3.228, -4.253, 14.898], [-7.733, -1.32, 14.911], [-7.708, -6.376, 14.902], [-7.736, 3.716, 14.875], [-17.054, -6.912, 17.765], [-20.31, -7.414, 17.798], [-21.945, -10.403, 17.254], [-15.899, -3.684, 17.794], [-22.327, -4.782, 17.158], [-23.884, -7.679, 17.922], [-25.239, -10.707, 17.008], [-18.987, -4.265, 17.091], [-18.496, -10.09, 17.051], [-27.21, -8.156, 17.726], [-21.092, -1.408, 17.676], [-15.766, -5.636, 20.579], [-19.04, -6.03, 20.473], [-20.433, -9.304, 20.501], [-21.768, -12.468, 20.542], [-21.125, -3.365, 20.477], [-22.332, -6.542, 20.556], [-23.728, -9.789, 20.497], [-17.884, -2.838, 20.422], [-24.404, -3.864, 20.408], [-25.735, -6.972, 20.549], [-26.989, -10.152, 20.466], [-17.269, -7.031, 23.353], [-20.564, -7.49, 23.353], [-21.882, -10.7, 23.353], [-15.952, -3.821, 23.353], [-22.541, -4.738, 23.353], [-23.859, -7.948, 23.353], [-25.177, -11.159, 23.353], [-19.246, -4.28, 23.353], [-18.587, -10.242, 23.353], [-27.153, -8.407, 23.353], [-21.223, -1.528, 23.353], [-15.732, -5.808, 26.111], [-19.027, -6.267, 26.111], [-20.344, -9.477, 26.111], [-21.662, -12.688, 26.111], [-21.003, -3.515, 26.111], [-22.321, -6.726, 26.111], [-23.639, -9.936, 26.111], [-17.709, -3.056, 26.111], [-24.298, -3.974, 26.111], [-25.616, -7.184, 26.111], [-26.934, -10.394, 26.111]]}, "structure_relaxed_by_DFT": {"cell_angstrom": [[-7.248, 5.045, 0.0], [-7.248, -10.09, 0.0], [0.0, 0.0, 31.611]], "elements": ["O", "O", "O", "O", "O", "O", "O", "O", "O", "Hf", "Hf", "Hf", "Hf", "Hf", "Hf", "O", "O", "O", "O", "O", "O", "Hf", "Hf", "Hf", "Hf", "Hf", "Hf", "O", "O", "O", "O", "O", "O", "O", "O", "O", "O", "O", "O", "O", "O", "O", "O", "O", "O", "Hf", "Hf", "Hf", "Hf", "Hf", "Hf", "O", "O", "O", "O", "O", "O", "Hf", "Hf", "Hf", "Hf", "Hf", "Hf", "O", "O", "O", "O", "O", "O", "O", "O", "O", "O", "O", "O", "O", "O", "O", "O", "O", "O", "Hf", "Hf", "Hf", "Hf", "Hf", "Hf", "O", "O", "O", "O", "O", "O", "Hf", "Hf", "Hf", "Hf", "Hf", "Hf", "O", "O", "O", "O", "O", "O", "O", "O", "O", "Tl", "Tl", "Tl", "Tl", "Tl", "Tl", "Tl", "Tl", "Tl", "Tl", "Tl", "Tl", "Tl", "Tl", "Tl", "Tl", "Tl", "Tl", "Tl", "Tl", "Tl", "Tl", "Tl", "Tl", "Tl", "Tl", "Tl", "Tl", "Tl", "Tl", "Tl", "Tl", "Tl", "Tl", "Tl", "Tl", "Tl", "Tl", "Tl", "Tl", "Tl", "Tl", "Tl", "Tl"], "positions_angstrom": [[-9.702, -3.844, 5.5], [-2.454, 1.201, 5.5], [-9.702, 1.201, 5.5], [-6.848, -6.695, 5.515], [-6.848, 3.395, 5.515], [-6.848, -1.65, 5.515], [-9.609, -1.231, 5.672], [-9.609, -6.276, 5.672], [-2.361, -1.231, 5.672], [-11.287, -5.038, 5.947], [-4.039, 0.007, 5.947], [-4.039, -5.038, 5.947], [-7.954, -5.118, 5.973], [-0.706, -0.073, 5.973], [-7.954, -0.073, 5.973], [-13.192, -4.218, 6.04], [-5.944, 0.827, 6.04], [-5.944, -4.218, 6.04], [-11.689, -1.812, 6.796], [-11.689, -6.856, 6.796], [-4.441, -1.812, 6.796], [-9.733, -2.536, 7.228], [-9.733, -7.581, 7.228], [-2.484, -2.536, 7.228], [-6.286, -7.548, 7.247], [-6.286, 2.542, 7.247], [-6.286, -2.503, 7.247], [-8.044, -3.778, 7.596], [-8.044, -8.823, 7.596], [-8.044, 1.267, 7.596], [-10.879, -4.327, 7.706], [-3.631, 0.718, 7.706], [-3.631, -4.327, 7.706], [-8.005, -1.235, 7.702], [-8.005, -6.28, 7.702], [-8.005, 3.81, 7.702], [-13.146, -3.79, 9.059], [-5.897, 1.255, 9.059], [-5.897, -3.79, 9.059], [-10.331, -1.828, 9.101], [-10.331, -6.873, 9.101], [-3.083, -1.828, 9.101], [-5.81, -6.303, 9.154], [-5.81, 3.787, 9.154], [-5.81, -1.258, 9.154], [-7.61, -5.029, 9.394], [-0.362, 0.016, 9.394], [-7.61, 0.016, 9.394], [-11.4, -5.066, 9.566], [-4.152, -0.022, 9.566], [-4.152, -5.066, 9.566], [-9.432, -4.352, 9.977], [-2.184, 0.693, 9.977], [-9.432, 0.693, 9.977], [-7.924, -1.829, 10.417], [-7.923, -6.873, 10.416], [-7.926, 3.216, 10.416], [-5.972, -7.582, 10.834], [-5.972, 2.507, 10.832], [-5.973, -2.535, 10.838], [-9.746, -2.513, 10.993], [-9.746, -7.559, 10.99], [-2.501, -2.513, 10.992], [-11.561, -3.786, 11.232], [-4.318, 1.257, 11.231], [-4.316, -3.787, 11.233], [-7.031, -9.39, 11.28], [-7.031, 0.694, 11.283], [-7.027, -4.348, 11.285], [-11.459, -1.271, 11.318], [-11.459, -6.317, 11.317], [-4.22, -1.272, 11.318], [-9.374, -3.769, 12.681], [-2.138, 1.273, 12.672], [-9.381, 1.279, 12.68], [-6.458, -6.844, 12.699], [-6.476, 3.238, 12.691], [-6.482, -1.804, 12.706], [-9.31, -1.269, 12.776], [-9.296, -6.309, 12.772], [-2.07, -1.263, 12.77], [-11.078, -5.043, 13.074], [-3.845, 0.004, 13.081], [-3.832, -5.041, 13.073], [-7.611, -5.068, 13.139], [-0.383, -0.029, 13.132], [-7.632, -0.024, 13.135], [-12.905, -4.357, 13.614], [-5.666, 0.697, 13.632], [-5.649, -4.342, 13.638], [-11.398, -1.741, 14.287], [-11.407, -6.795, 14.245], [-4.164, -1.744, 14.276], [-9.425, -2.595, 14.437], [-9.415, -7.629, 14.418], [-2.184, -2.559, 14.437], [-6.052, -7.609, 14.501], [-6.075, 2.513, 14.501], [-6.076, -2.538, 14.518], [-7.76, -3.767, 14.705], [-7.763, -8.805, 14.68], [-7.771, 1.286, 14.702], [-10.478, -4.272, 14.87], [-3.226, 0.791, 14.861], [-3.209, -4.265, 14.861], [-7.713, -1.31, 14.882], [-7.678, -6.366, 14.872], [-7.707, 3.729, 14.852], [-16.957, -6.946, 17.628], [-20.212, -7.453, 17.716], [-21.839, -10.505, 17.301], [-15.798, -3.779, 17.569], [-22.3, -4.856, 17.162], [-23.757, -7.78, 17.776], [-25.107, -10.781, 16.981], [-18.974, -4.317, 17.042], [-18.452, -10.149, 17.024], [-27.041, -8.255, 17.563], [-20.993, -1.416, 17.565], [-15.834, -5.697, 20.369], [-19.08, -6.058, 20.289], [-20.435, -9.377, 20.308], [-21.802, -12.576, 20.302], [-21.128, -3.438, 20.206], [-22.402, -6.596, 20.358], [-23.746, -9.885, 20.275], [-17.907, -2.888, 20.087], [-24.415, -3.929, 20.146], [-25.779, -7.027, 20.278], [-27.018, -10.221, 20.28], [-17.323, -6.966, 23.033], [-20.618, -7.425, 23.033], [-21.935, -10.635, 23.033], [-16.005, -3.756, 23.033], [-22.594, -4.673, 23.033], [-23.912, -7.884, 23.033], [-25.23, -11.094, 23.033], [-19.3, -4.214, 23.033], [-18.641, -10.177, 23.033], [-27.207, -8.342, 23.033], [-21.276, -1.463, 23.033], [-15.785, -5.743, 25.791], [-19.08, -6.202, 25.791], [-20.398, -9.412, 25.791], [-21.716, -12.623, 25.791], [-21.057, -3.45, 25.791], [-22.375, -6.66, 25.791], [-23.693, -9.871, 25.791], [-17.762, -2.992, 25.791], [-24.352, -3.909, 25.791], [-25.669, -7.119, 25.791], [-26.987, -10.33, 25.791]]}, "run_times": ["search of a film's placings with PET-MAD (152 atoms): 152 s on 16 vCPUs (AMD EPYC).", "r²SCAN+rVV10 relaxation of a slab, 5 runs (44 to 152 atoms): 92 to 901 s each on 16 vCPUs (AMD EPYC, Intel Xeon).", "r²SCAN+rVV10 levels of a slab (152 atoms): 153 s on 16 vCPUs (Intel Xeon)."]}